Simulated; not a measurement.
{"formula": "Cs3Sc2ThTe6", "space_group": "C2/m", "property": "orbital make-up of the electronic states", "method": {"name": "r²SCAN+rVV10, with Löwdin's projections of the states", "program": "our DFT code", "known_error": "In our tests on 61 crystals, our DFT code and VASP agreed within 0.05 eV on a centre and 1 point on a share nine times in ten, but another choice of orbitals often changes a share by 10 to 60% of itself, and typically moves a centre by 0.1 eV, or by 0.3 for an early metal's d and 0.7 for a metal's p."}, "notes": ["Our DFT code projects the states on free atoms' orbitals, made orthogonal by Löwdin's method, and our own script averages over energy, so counts and shares are approximate.", "A shell's centre is the mean energy of the middle 80% of its filled states, over all its element's atoms, and its marks are the means around their 10% and 90% points. Its count includes its share of the bonds, so a formally empty shell has one too.", "Energies are from the Fermi level, and states are counted down to −12 eV, or −17 for Cs 5p, Sc 3d, Th 6d, Te 5s and Te 5p. A shell may have gaps between its marks, so its centre is a mean and needn't be a level. Weight in a distant band can pull a mark far out, and the centre too.", "Densities of states are of both spins, and are converged to about 5%, except beside narrow peaks and in dips. Those at the Fermi level are averaged over about 0.1 eV, so beside a steep edge they take in its tail.", "The empty d shell of Cs isn't projected on, though those of Ca, Sr and Ba are. So the other atoms' figures take in part of that weight, and can read up to about a fifth higher than they would beside one of those three.", "The rest of the states lies in shells that aren't named, such as most elements' outer s, or in no orbital, as between the atoms. Most metals' empty p shells aren't projected on, so their neighbours' counts and shares take in part of that weight.", "The d shells of Sc and Th are wide enough to take in part of the neighbours' states, so their weight in the filled states and at the Fermi level can be too high.", "The f shell of Th is empty in the free atom, so its count is mixed in from other states, and its weight in the filled states and at the Fermi level depends much on the projection.", "These states are calculated without spin–orbit coupling, which would split Cs 5p, Te 5p, Th 5f and Th 6d."], "structure": {"cell": {"a": 7.599, "b": 13.159, "c": 9.246, "beta": 105.94}, "sites": [["Cs", "2a", 0, 0, 0], ["Cs", "4g", 0, 0.3386, 0], ["Sc", "4h", 0, 0.1673, 0.5], ["Th", "2d", 0, 0.5, 0.5], ["Te", "4i", 0.2136, 0, 0.6871], ["Te", "8j", 0.2376, 0.3258, 0.6896]], "relaxed_in": "r²SCAN+rVV10", "starting_structure": "a calculated one from the Alexandria database"}, "values": {"filled_shells": {"Cs 5p": {"electrons_per_atom": 6.0, "centre_eV": -10.48, "lower_mark_eV": -11.1, "upper_mark_eV": -10.3}, "Sc 3d": {"electrons_per_atom": 1.7, "centre_eV": -3.08, "lower_mark_eV": null, "upper_mark_eV": -0.5}, "Th 6d": {"electrons_per_atom": 2.5, "centre_eV": null, "lower_mark_eV": null, "upper_mark_eV": -1.4}, "Th 5f": {"electrons_per_atom": 0.6, "centre_eV": -2.69, "lower_mark_eV": -4.8, "upper_mark_eV": -1.9}, "Te 5s": {"electrons_per_atom": 1.8, "centre_eV": -11.9, "lower_mark_eV": -12.3, "upper_mark_eV": -10.6}, "Te 5p": {"electrons_per_atom": 4.8, "centre_eV": -3.4, "lower_mark_eV": -4.6, "upper_mark_eV": -2.4}}, "states_at_the_fermi_level_per_eV_per_atom": 0.47, "mean_states_per_eV_per_atom_in_ranges_from_the_fermi_level": {"−1.5 to 0 eV": 0.056, "−0.3 to 0 eV": 0.27, "0 to 0.3 eV": 0.66, "0 to 1.5 eV": 1.32}, "shares_at_the_fermi_level_percent": {"Sc 3d": 53, "Th 6d": 22, "Te 5p": 6, "Th 5f": 4, "the rest": 15}, "states_at_the_fermi_level_per_eV_per_atom_of_its_element": {"Sc 3d": 1.49, "Th 6d": 1.23, "Th 5f": 0.2, "Te 5s": 0.004, "Te 5p": 0.058}}, "ground_state": {"method": "r²SCAN+rVV10", "program": "our DFT code", "energy_above_hull_meV_per_atom": 9, "magnetic_order": "none"}, "notes_on_the_results": {"notes": ["Part of Th 6d lies far down, among the s bands, which pull its lower mark down to −10.6 eV, and can pull its centre too, which comes out at −4.19 eV, so neither is given as a value.", "Part of Sc 3d lies far down, among the s bands, which pull its lower mark down to −7.1 eV, so that isn't given as a value.", "Within 1.5 eV of the Fermi level the density of states, per eV and atom and averaged over about 0.1 eV, is highest (3.06) at the upper end of that range. Unaveraged, it is under 0.002, as in a gap or a very light band, from about −1.73 to −0.33 eV.", "The remaining notes are on the crystal's structure and ground state.", "The ground state's Fermi level lies about 0.3 eV above a gap of about 1.4 eV, with 1 electron between them for every 12 atoms."]}, "run_times": {"this_property": ["Our DFT code, r²SCAN+rVV10 single point with density of states (12 atoms, 144 k-points, 968-point k-mesh for the density of states): 3.0 min on 16 vCPUs (Intel Xeon)."]}}